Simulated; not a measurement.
{"material": "amorphous SiO₂/largely crystalline HfO₂ with an oxide layer of 50% Ge and 50% Tl", "family": "dipole layers between amorphous silica and largely crystalline hafnia", "design": {"dopant": "Tl", "codopant": "Ge", "share": 50}, "added_cations_1e14_per_cm2": {"Ge": 3.63, "Tl": 3.63}, "method": "Learned potentials made this structure. NEP89 quenched the two films, and PET-MAD relaxed them, and then, with every mass set to 25 u, melted the middle of the stack at 5000 K, held it at 3200 K for 4.5 ps, cooled it to 1400 K in 9 ps and then to 100 K, and relaxed it. r²SCAN at 500 eV (PAW, Γ point, dipole correction) then relaxed it for up to 12 steps, towards 0.12 eV/Å. Atoms tagged 0 stayed where the potentials put them, and those tagged 2 moved as one body. The undoped stacks' and crystalline oxides' values were calculated beforehand in the DFT code, with the same PAW files. A threshold shift is the vacuum step of a blank, which is the same stack with a layer of HfO₂, less this stack's.", "check_against_measurements": "This method missed its check: for six elements, differences between mean shifts were 0.32 V off, where 0.25 was allowed and predicting no change gives 0.44. That supports a large change's direction, and not its size. The other quantities are unchecked. No measured shift was compared for Ge. No measured shift was compared for Tl.", "limits": "There is no silicon channel, gate metal or fixed charge, and the layer was put at the interface by hand. The potentials have no explicit long-range electrostatics. PET-MAD's energies favour large dipoles more than r²SCAN's do, so it probably exaggerates differences between layers. The slab's free faces can set its gap. The melt's height is fixed by an assumed volume for each oxide, which the added thickness mostly repeats.", "note": "This is one small glass. Its step scatters from glass to glass by 0.6 to 1.2 V, depending on the layer, so only the mean of many is a prediction. A state's shares are as the DFT code divides it among the atoms, and another division would give other shares.", "zero_of_the_shifts": "The blank only adds HfO₂ to HfO₂, which should shift nothing, yet its vacuum step lies 0.26 ± 0.05 V from that of the stack with no layer, for an unknown cause. So the zero of these shifts is unsure by about that much, and those from the blank were mostly more negative than the measured ones.", "threshold_shift_of_all_cells_V": {"mean": -0.809, "standard_error": 0.084, "cells": 128, "mean_from_the_stack_with_no_layer": -0.544}, "r2SCAN": {"vacuum_step_hafnia_less_silica_eV": -0.796, "slab_gap_eV": 3.54, "highest_filled_state_shares": {"O": 0.6, "Si": 0.01, "Hf": 0.04, "Ge": 0.01, "Tl": 0.35}, "lowest_empty_state_shares": {"O": 0.33, "Si": 0.02, "Hf": 0.01, "Ge": 0.01, "Tl": 0.63}, "threshold_shift_V": -1.148, "largest_force_left_eV_per_angstrom": 0.261, "dopants": {"Ge": {"effective_coordination_number": 4.21, "oxygen_bond_angstrom": 1.773, "share_of_its_oxygens_on_Si": 0.25, "share_of_its_oxygens_on_Hf": 0.62}, "Tl": {"effective_coordination_number": 4.39, "oxygen_bond_angstrom": 2.714, "share_of_its_oxygens_on_Si": 0.61, "share_of_its_oxygens_on_Hf": 0.61}}, "Si_O_Si_bridges": 41, "oxygens_on_one_Si": 14, "O_O_bonds": 0}, "structure_from_the_learned_potentials": {"cell_angstrom": [10.5, 10.5, 29.0], "elements": "O O O O O Si Si O Si Si Si Si O O O O O O Si O O O Si O Si Si O Si Si O O O O O O Si O O O O Si O O O O Si Si Si O O O Si Si Si O O O O O O O Si O O O Si O O Si Si O O Hf Hf O Hf Hf O Hf O O O O O Hf O O O O Hf O O Hf Hf Hf Hf Hf O Hf O O Hf Hf O O O O O O O O Hf O O Hf O Hf O O O O O Hf O O Hf O O O O O Hf O O O O Hf O Hf O O O Hf O Ge O O Tl O Tl Tl O Ge O O Ge Tl O O Ge O O", "tags": "111000101010110100111100010011000101110011101011010100111101110001110000212121122211121111122121111122212111222222222221211111122122211121121222111111111111111111", "positions_angstrom": [[7.357, 0.67, 9.691], [1.068, 8.083, 9.203], [8.891, 0.112, 13.077], [3.056, 2.138, 5.202], [9.836, 2.84, 7.495], [6.588, 8.017, 8.452], [9.327, 8.251, 11.466], [6.633, 6.939, 7.248], [2.668, 8.246, 9.136], [5.746, 5.693, 6.76], [4.38, 5.981, 12.938], [9.728, 3.36, 5.941], [9.266, 9.523, 10.429], [2.683, 7.109, 15.949], [7.892, 8.933, 8.297], [2.754, 1.413, 10.79], [4.562, 0.267, 6.37], [6.863, 2.815, 7.435], [6.39, 7.513, 11.48], [1.52, 3.696, 10.547], [7.388, 2.325, 11.785], [6.446, 7.299, 9.879], [1.737, 2.535, 6.036], [1.404, 1.349, 7.112], [3.181, 6.99, 6.615], [0.538, 6.647, 9.717], [0.522, 5.616, 8.444], [4.098, 9.515, 7.236], [0.51, 2.978, 13.692], [3.157, 9.978, 12.46], [2.936, 9.624, 8.388], [5.341, 8.984, 8.125], [10.031, 4.957, 6.066], [0.663, 1.995, 12.344], [1.696, 6.51, 6.214], [1.314, 2.126, 10.864], [3.423, 8.257, 10.514], [3.42, 7.296, 12.876], [3.284, 7.019, 8.25], [5.412, 4.876, 8.121], [3.739, 0.973, 11.997], [0.382, 1.614, 9.652], [5.791, 6.146, 12.128], [1.871, 3.975, 6.804], [3.605, 4.75, 12.24], [6.883, 3.196, 5.84], [5.947, 6.037, 18.252], [3.776, 5.957, 15.846], [3.531, 8.483, 6.113], [2.968, 4.574, 15.767], [0.426, 2.668, 5.08], [3.822, 8.585, 12.015], [5.512, 3.273, 8.235], [0.095, 1.511, 8.068], [9.62, 6.919, 10.449], [7.853, 7.806, 12.03], [1.572, 6.256, 10.898], [10.224, 8.402, 12.759], [6.562, 4.777, 5.711], [5.221, 0.859, 11.372], [3.544, 1.742, 13.374], [8.53, 10.16, 9.132], [9.449, 0.382, 7.97], [4.343, 6.039, 6.035], [8.344, 2.953, 5.233], [6.46, 1.62, 10.667], [5.767, 2.808, 9.753], [5.44, 8.711, 11.986], [0.892, 5.282, 6.906], [4.426, 1.811, 5.993], [4.299, 2.592, 7.416], [5.72, 2.302, 5.145], [7.457, 1.693, 23.49], [0.364, 3.315, 19.653], [2.204, 0.55, 23.909], [1.18, 8.175, 16.729], [3.957, 1.7, 23.489], [6.829, 4.671, 18.224], [8.092, 1.702, 13.61], [2.201, 5.803, 23.917], [0.454, 2.953, 21.911], [9.204, 8.243, 23.859], [4.43, 9.745, 14.813], [2.239, 3.853, 20.277], [4.066, 2.952, 19.802], [5.709, 0.549, 23.913], [1.248, 9.679, 15.02], [6.006, 1.721, 19.48], [0.952, 1.786, 18.262], [7.502, 3.276, 19.602], [6.474, 1.178, 14.601], [0.452, 5.478, 22.102], [3.952, 6.953, 23.487], [2.335, 0.162, 18.419], [9.205, 9.611, 22.38], [2.806, 0.409, 14.772], [7.475, 8.566, 19.707], [7.924, 10.159, 18.497], [9.579, 0.834, 17.739], [9.434, 8.862, 20.232], [9.202, 5.801, 23.92], [0.454, 1.696, 23.49], [5.706, 9.614, 22.384], [3.044, 8.792, 18.035], [5.704, 5.805, 23.916], [2.078, 6.96, 20.24], [3.763, 3.336, 17.898], [0.489, 9.887, 17.721], [7.457, 0.228, 22.092], [5.704, 2.992, 23.864], [9.205, 2.988, 23.872], [2.204, 9.617, 22.381], [2.201, 8.244, 23.853], [0.453, 8.204, 21.9], [7.455, 6.95, 23.489], [0.453, 0.231, 22.094], [9.204, 4.36, 22.398], [7.464, 2.951, 21.911], [5.7, 8.246, 23.859], [5.731, 4.031, 20.38], [3.955, 8.205, 21.901], [3.398, 1.125, 19.673], [2.105, 3.145, 16.822], [0.319, 7.383, 18.402], [1.865, 9.485, 20.207], [9.707, 9.456, 14.549], [0.735, 4.201, 17.855], [7.459, 8.2, 21.903], [3.953, 5.478, 22.104], [5.051, 6.085, 16.88], [3.958, 0.231, 22.097], [5.704, 4.366, 22.395], [2.206, 2.991, 23.864], [9.441, 3.102, 14.034], [7.416, 9.031, 15.054], [4.886, 6.419, 19.403], [0.452, 6.952, 23.486], [5.655, 9.185, 20.196], [3.712, 7.942, 19.788], [9.203, 0.544, 23.91], [9.189, 4.393, 20.207], [7.456, 5.477, 22.103], [2.201, 4.364, 22.393], [3.956, 2.953, 21.907], [6.066, 10.108, 15.304], [7.104, 7.211, 18.346], [0.98, 4.484, 13.212], [8.437, 4.281, 10.085], [4.733, 5.856, 14.484], [5.739, 3.371, 16.039], [9.349, 5.611, 17.202], [9.311, 0.605, 15.768], [1.927, 4.832, 11.803], [5.614, 10.498, 17.003], [7.678, 2.129, 17.548], [0.654, 8.077, 20.018], [7.517, 6.649, 14.788], [10.005, 7.826, 15.715], [1.359, 2.358, 14.926], [6.612, 0.832, 18.12], [9.253, 1.979, 19.484], [2.907, 1.092, 16.615]]}, "structure_after_r2SCAN": {"cell_angstrom": [10.5, 10.5, 29.0], "elements": "O O O O O Si Si O Si Si Si Si O O O O O O Si O O O Si O Si Si O Si Si O O O O O O Si O O O O Si O O O O Si Si Si O O O Si Si Si O O O O O O O Si O O O Si O O Si Si O O Hf Hf O Hf Hf O Hf O O O O O Hf O O O O Hf O O Hf Hf Hf Hf Hf O Hf O O Hf Hf O O O O O O O O Hf O O Hf O Hf O O O O O Hf O O Hf O O O O O Hf O O O O Hf O Hf O O O Hf O Ge O O Tl O Tl Tl O Ge O O Ge Tl O O Ge O O", "tags": "111000101010110100111100010011000101110011101011010100111101110001110000212121122211121111122121111122212111222222222221211111122122211121121222111111111111111111", "positions_angstrom": [[7.394, 0.677, 9.701], [1.081, 8.072, 9.235], [8.86, -0.146, 12.996], [3.056, 2.138, 5.202], [9.836, 2.84, 7.495], [6.588, 8.017, 8.452], [9.332, 8.234, 11.39], [6.633, 6.939, 7.248], [2.674, 8.24, 9.138], [5.746, 5.693, 6.76], [4.409, 5.908, 12.872], [9.728, 3.36, 5.941], [9.302, 9.529, 10.401], [2.686, 6.831, 15.834], [7.892, 8.933, 8.297], [2.822, 1.392, 10.745], [4.562, 0.267, 6.37], [6.863, 2.815, 7.435], [6.421, 7.482, 11.474], [1.542, 3.647, 10.502], [7.37, 2.184, 11.918], [6.441, 7.317, 9.879], [1.737, 2.535, 6.036], [1.404, 1.349, 7.112], [3.181, 6.99, 6.615], [0.506, 6.635, 9.7], [0.522, 5.616, 8.444], [4.098, 9.515, 7.236], [0.528, 2.852, 13.62], [3.159, 9.926, 12.399], [2.936, 9.624, 8.388], [5.341, 8.984, 8.125], [10.031, 4.957, 6.066], [0.732, 1.886, 12.287], [1.696, 6.51, 6.214], [1.373, 2.075, 10.806], [3.458, 8.194, 10.502], [3.466, 7.233, 12.861], [3.284, 7.019, 8.25], [5.412, 4.876, 8.121], [3.788, 0.919, 11.946], [0.424, 1.544, 9.639], [5.844, 6.092, 12.11], [1.871, 3.975, 6.804], [3.615, 4.722, 12.126], [6.883, 3.196, 5.84], [5.983, 5.747, 18.162], [3.807, 5.704, 15.762], [3.531, 8.483, 6.113], [3.038, 4.3, 15.678], [0.426, 2.668, 5.08], [3.85, 8.528, 12.0], [5.512, 3.273, 8.235], [0.095, 1.511, 8.068], [9.566, 6.941, 10.352], [7.881, 7.796, 12.023], [1.479, 6.223, 10.932], [10.317, 8.255, 12.64], [6.562, 4.777, 5.711], [5.253, 0.777, 11.317], [3.59, 1.648, 13.349], [8.536, 10.163, 9.12], [9.449, 0.382, 7.97], [4.343, 6.039, 6.035], [8.344, 2.953, 5.233], [6.491, 1.611, 10.681], [5.782, 2.793, 9.767], [5.465, 8.663, 12.003], [0.892, 5.282, 6.906], [4.426, 1.811, 5.993], [4.299, 2.592, 7.416], [5.72, 2.302, 5.145], [7.504, 1.358, 23.387], [0.403, 3.007, 19.574], [2.251, 0.214, 23.806], [1.198, 7.913, 16.613], [4.003, 1.364, 23.386], [6.848, 4.37, 18.106], [8.161, 1.374, 13.775], [2.248, 5.468, 23.814], [0.5, 2.618, 21.808], [9.251, 7.907, 23.755], [4.378, 9.508, 14.737], [2.284, 3.515, 20.176], [4.109, 2.622, 19.716], [5.755, 0.214, 23.809], [1.267, 9.478, 14.893], [6.057, 1.397, 19.412], [0.969, 1.515, 18.163], [7.522, 2.979, 19.502], [6.438, 0.885, 14.591], [0.498, 5.143, 21.999], [3.998, 6.618, 23.384], [2.347, -0.115, 18.296], [9.251, 9.275, 22.277], [2.816, 0.232, 14.653], [7.522, 8.255, 19.607], [7.967, 9.851, 18.376], [9.583, 0.589, 17.612], [9.484, 8.558, 20.122], [9.248, 5.466, 23.817], [0.5, 1.36, 23.387], [5.752, 9.279, 22.281], [3.032, 8.513, 17.906], [5.75, 5.47, 23.813], [2.134, 6.671, 20.1], [3.818, 3.06, 17.816], [0.472, 9.642, 17.544], [7.503, -0.108, 21.989], [5.75, 2.656, 23.761], [9.252, 2.652, 23.769], [2.25, 9.281, 22.278], [2.247, 7.909, 23.75], [0.5, 7.869, 21.797], [7.501, 6.615, 23.386], [0.5, -0.104, 21.991], [9.25, 4.025, 22.294], [7.51, 2.615, 21.808], [5.747, 7.91, 23.756], [5.77, 3.727, 20.262], [4.001, 7.87, 21.798], [3.455, 0.794, 19.534], [2.15, 2.909, 16.76], [0.363, 7.117, 18.27], [1.885, 9.201, 20.088], [9.791, 9.204, 14.408], [0.792, 3.953, 17.803], [7.505, 7.864, 21.799], [4.0, 5.142, 22.001], [5.072, 5.844, 16.803], [4.004, -0.104, 21.993], [5.751, 4.03, 22.291], [2.252, 2.655, 23.761], [9.429, 2.969, 13.872], [7.385, 8.772, 15.03], [4.935, 6.144, 19.318], [0.499, 6.617, 23.383], [5.706, 8.878, 20.076], [3.757, 7.668, 19.673], [9.249, 0.209, 23.807], [9.222, 4.079, 20.093], [7.503, 5.142, 22.0], [2.248, 4.028, 22.29], [4.003, 2.618, 21.804], [6.012, 9.82, 15.264], [7.167, 6.898, 18.25], [1.005, 4.367, 13.174], [8.511, 4.456, 11.773], [4.752, 5.678, 14.405], [5.729, 3.114, 15.93], [9.404, 5.341, 17.138], [9.292, 0.469, 15.55], [1.924, 4.78, 11.752], [5.581, 10.159, 16.979], [7.67, 1.804, 17.422], [0.701, 7.778, 19.913], [7.534, 6.443, 14.774], [10.022, 7.58, 15.571], [1.321, 2.199, 14.87], [6.628, 0.503, 18.047], [9.273, 1.674, 19.347], [2.909, 0.858, 16.508]]}, "run_times": ["melt and quench of 2 cells with the learned potential PET-MAD, 64 runs (162 atoms): 2,270 to 5,699 s each on 4 vCPUs (AMD EPYC, Intel Xeon).", "r²SCAN relaxation, 128 runs (162 atoms): 89 to 699 s each on 16 vCPUs (AMD EPYC, Intel Xeon).", "HSE06 single point, 4 runs (162 atoms): 408 to 1,136 s each on 16 vCPUs (AMD EPYC, Intel Xeon)."]}